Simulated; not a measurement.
{"formula": "Sr6Y2Al4O15", "space_group": "C2", "property": "point defect", "of": {"defect": "Si on Al's site", "site": ["Al", "4c", 0.0131, 0.5004, 0.2267]}, "method": {"name": "r²SCAN supercell at one k-point, searched from several starting structures in PBEsol, relaxed in VASP, given its energies by single points in our DFT code, corrected for its size, and set against HSE06's band edges", "program": "VASP 6.6.1 for the supercells' structures, with our DFT code for their energies, our DFT code for the band edges and the permittivity, and pydefect 0.10.1 for the correction", "known_error": "Twenty donors' levels were 0.15 eV from measured ones on average, but the seven deeper than 0.1 eV were 0.4 off and the worst 1.4; formation energies were 0.5 eV off for Schottky and Frenkel pairs, nearly all in halides, and a like calculation of neutral oxygen vacancies was 0.8 eV off. All those tests but the oxygen vacancies' had VASP's energies for the supercells, and not our DFT code's. The cells weren't relaxed again in our DFT code, which would usually change the energies only slightly."}, "notes": ["The remaining notes are on the crystal's structure and ground state.", "The gap in r²SCAN is typically 20 to 30% too narrow, by our tests."], "caution": "Some of these results are doubtful; see the notes after them.", "structure": {"cell": {"a": 17.58, "b": 5.733, "c": 7.697, "beta": 90.75}, "sites": [["Sr", "2a", 0, 0, 0], ["Sr", "2b", 0, 0.9351, 0.5], ["Sr", "4c", 0.1591, 0.5644, 0.9671], ["Sr", "4c", 0.1733, 0.5451, 0.5042], ["Y", "4c", 0.157, 0.0404, 0.2463], ["Al", "4c", 0.0131, 0.5004, 0.2267], ["Al", "4c", 0.1907, 0.0521, 0.7561], ["O", "2a", 0, 0.5037, 0], ["O", "4c", 0.0432, 0.2159, 0.272], ["O", "4c", 0.0706, 0.6136, 0.6918], ["O", "4c", 0.0883, 0.7039, 0.2589], ["O", "4c", 0.1371, 0.0324, 0.9481], ["O", "4c", 0.1592, 0.0398, 0.5372], ["O", "4c", 0.2399, 0.3199, 0.7667], ["O", "4c", 0.2393, 0.3293, 0.2269]], "relaxed_in": "r²SCAN", "starting_structure": "a calculated one from the Materials Project"}, "values": {"host_band_gap_eV": 5.72, "stable_charges": [1, -1], "further_charges_may_be_stable": true, "transition_levels": [{"charges": "+1/-1", "above_valence_band_eV": 5.26, "below_conduction_band_eV": 0.46}], "formation_energy_with_fermi_level_at_valence_band_top_eV": {"+1": -3.83, "-1": 6.69}, "formation_energy_with_fermi_level_in_mid_gap_eV": -0.97, "growth_for_these_energies": {"favours_the_defect": "most", "chemical_potentials_from_elements_at_0_K_eV": {"Si": -0.32, "Al": -0.68}, "in_equilibrium_with": ["solid Sr₃Al₄O₉ (structure by analogy)", "solid Y₂O₃ from the Materials Project", "solid SrSi from the Materials Project", "solid Sr₂SiO₄ from the Materials Project"]}}, "ground_state": {"method": "r²SCAN", "program": "our DFT code", "energy_above_hull_meV_per_atom": 0, "magnetic_order": "none"}, "notes_on_the_results": {"notes": ["Charges from +1 to −1 were calculated, in a supercell of 81 atoms whose images lie 9.6 Å apart. There, at one k-point, VASP relaxed eleven defect structures with PBEsol, and then, with r²SCAN, the best at each charge that the defect held. A relaxation stops, often at its first step in the second functional, once it is predicted to gain under 4 meV more in the first or 8 meV in the second, and that gain is counted. One that runs out of steps may have up to 50 meV left. The size correction (after Kumagai and Oba) uses a static permittivity of 12 to 21 by axis. Of two sites it is on the one that is lowest at a charge of +1, by 0.19 eV in PBEsol. Its other charges were started only there, and on another site its levels may differ.", "Aligned by the mean electrostatic potential, HSE06's valence-band top lies 0.77 eV below r²SCAN's, and its conduction-band bottom 0.14 eV above r²SCAN's, whose gap is 4.82 eV with the supercell's settings. Unless it is said below, a deep level stays put while those edges move, so its depth changes by that edge's shift.", "The formation energies and levels are from single points in our DFT code with r²SCAN, at the same k-point, on the structures that VASP relaxed: the perfect cell's and the defect's at charges of +1 and −1, and also as the trapped electron distorts it. The elements' energies are our DFT code's too, as the chemical potentials are. The structures, the spins, the orbitals that decide which states count and the relaxation that follows a capture are VASP's. So are r²SCAN's own gap and band edges above.", "The level (+1/−1) takes more than one electron at once, but there the charge 0 lies 0.08 eV higher, so near that a negative U isn't shown.", "At a charge of +1, it has 4 O at 1.61 to 1.65 Å, where Al had 4 O at 1.73 to 1.78 Å. At a charge of −1, it has 3 O at 1.68 to 1.74 Å, where Al had 4 O at 1.73 to 1.78 Å, and one O atom has moved 1.4 Å away from the defect's site.", "The following capture's numbers are only for information, and aren't settled, since one of its two states is never stable. At a charge of 0 the defect can capture a hole from the valence-band top, which frees 5.35 eV. The atoms then move, by 3.6 amu^½ Å in mass-weighted distance, and give 1.29 eV to phonons, so the emission peaks at 4.06 eV. Of that relaxation, 0.40 eV is the correction for the cell's size, mostly for the ions' polarisation beyond it. The motion and its forces are only those within the cell. By the forces that set off that motion, the phonons' mean energy is 54 meV, and so the Huang–Rhys factor is 24. That makes the band 0.62 eV wide at half its height in the cold, and 0.70 eV at 300 K. The two states' parabolas cross 3.2 eV up, which is the classical barrier to capture without light. Any error in HSE06's gap passes into these energies. This capture is at the level (+1/0), 5.35 eV above the valence-band top and 0.38 eV below the conduction-band bottom. That isn't among the levels above, since the state at a charge of 0 misses being stable by 0.08 eV where it comes nearest. In that state the electron traps itself. 54% of its orbital is on one Y, with 20% in all on two Sr nearby. The Y's 6 bonds to O, of 2.19 to 2.33 Å, lengthen by between 0.01 and 0.11 Å. The Y moves 0.18 Å relative to those neighbours.", "With the Fermi level at the valence-band top, the formation energy is 1.51 eV at a charge of 0. By these runs that charge is never stable.", "O₂ is taken as no richer than at 1000 K and 1 bar, and all else is at 0 K. With the Fermi level less than 3.83 eV above the valence-band top its energy is below zero, so it would form until it had pushed the Fermi level back.", "Only the nearest neighbours are listed, so longer bonds may be left out. HSE06 often makes so wide a gap too narrow, by a few tenths of an eV or, in the widest, by over 2 eV, so levels may lie further from one edge or both than is given, and one just inside the true gap may be missed. The edges' error also passes into the formation energies of charged states, and of those with a shallow or localised carrier."]}, "run_times": {"this_property": ["Our DFT code, r²SCAN single point, 5 runs: from 18 s (27 atoms, 24 k-points) to 87 s (81 atoms, 1 k-point) on 4 vCPUs (Intel Xeon), summing to 4.1 min.", "Our DFT code, HSE06 single point with band energies (27 atoms, 15 k-points, bands at 3 k-points): 6.9 min on 16 vCPUs (Intel Xeon).", "Our DFT code, r²SCAN single point with band energies (27 atoms, 50 k-points, bands at 4 k-points): 35 s on 16 vCPUs (Intel Xeon).", "Our DFT code, r²SCAN single point with band energies (27 atoms, 50 k-points, bands at 13 k-points): 1.9 min on 4 vCPUs (Intel Xeon).", "Our DFT code, r²SCAN DFPT Γ-point phonons, permittivity and Born charges with their ground state (27 atoms, 24 k-points, 48-point k-mesh for the field's response in a reduced basis): 33 min on 16 vCPUs (Intel Xeon).", "pydefect, finite-size charge corrections, 17 runs: 2 to 4 s each on 4 vCPUs (AMD EPYC), summing to 46 s.", "Its runs, timed or not, include those on the perfect crystal, and any on an element, but not those behind its hull of competing phases."]}}